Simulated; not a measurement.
{"formula": "YMnAl11", "space_group": "C2/m", "property": "magnetic ground state among collinear orders", "method": {"name": "r²SCAN", "program": "dft", "known_error": "On metals of V to Ni other than oxides and halides in our tests, it told rightly whether a magnet has a net moment or is an antiferromagnet in 82 of 96, made strong magnets' net moments 14% too large on average, and gave moments to 13 of 22 that have no magnetic order. Its competing phases and elements may have used any of our builds. Put on one zero, their energies agreed within 0.13 meV per atom in nine of ten, but about one magnetic run in fifty ended in another state."}, "notes": ["The moments are spins alone, and a site's is that within a sphere whose radius is about 0.4 of its atom's shortest bond.", "A label such as Al1 counts that element's sites, in the structure's order.", "Plain r²SCAN's moments in the antiferromagnetic metals that we tested were about right where the measured ones are large, but 1 to 2 μB too high where those are about 2 μB or less. Plain r²SCAN also gives moments, small or large, to many metals that have no magnetic order."], "caution": "Some of these results are doubtful; see the notes after them.", "structure": {"cell": {"a": 5.184, "b": 12.727, "c": 7.026, "beta": 111.04}, "sites": [["Y", "2a", 0, 0, 0], ["Mn", "2d", 0, 0.5, 0.5], ["Al", "2c", 0, 0, 0.5], ["Al", "4e", 0.25, 0.25, 0], ["Al", "8j", 0.1052, 0.3922, 0.2242], ["Al", "8j", 0.1916, 0.1732, 0.3599]], "relaxed_in": "r²SCAN", "starting_structure": "a calculated one from the Alexandria database"}, "values": {"magnetic_order": "antiferromagnetic", "kind_of_order_is_decided_in_this_method": true, "net_moment_μB_per_formula_unit": 0.0, "site_moments_μB": {"Mn": [2.55, -2.55], "Al1": [0.04, -0.04]}, "list_of_orders": [{"order": "the ground state's order (spins opposed in none of the Mn–Mn pairs at 5.16 Å, all at 6.85 Å and all at 7.05 Å)", "energy_meV_per_magnetic_atom": -18.3}, {"order": "spins opposed in none of the Mn–Mn pairs at 5.16 Å, all at 6.85 Å and none at 7.05 Å", "energy_meV_per_magnetic_atom": -14.0}, {"order": "parallel spins", "energy_meV_per_magnetic_atom": 0}, {"order": "spins opposed in all of the Mn–Mn pairs at 5.16 Å, half at 6.85 Å and all at 7.05 Å", "energy_meV_per_magnetic_atom": 10.1}]}, "ground_state": {"method": "r²SCAN", "program": "dft", "energy_above_hull_meV_per_atom": 37}, "notes_on_the_results": {"notes": ["By their coarse meshes of k-points, the list's energies can be several meV off.", "Spins are parallel out to 5.18 Å, and opposed in all of the Mn–Mn pairs at 6.87 Å and in all at 7.03 Å.", "This is the lowest state found from 11 collinear starts. The list's distances and energies, per Mn, are from rougher runs with fewer k-points, on the structure relaxed from parallel spins. With the two compared states relaxed and with the full k-points, this state lies 34 meV per Mn below parallel spins. The list leaves out further states, from +27 up."]}}